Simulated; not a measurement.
{"formula": "Ca5Bi", "space_group": "Cmmm", "property": "Bader charges", "method": {"name": "r²SCAN, with Bader's analysis of the density", "program": "our DFT code", "known_error": "In our tests on over 100 crystals, our DFT code's and VASP's mean charges of an element differed by 0.01 e in the median, and by about 0.3 e at most, in perchlorates, where our DFT code's match a calculation with all the electrons."}, "notes": ["A Bader charge is not an oxidation state: in a salt it's usually smaller, and in an alloy it also counts how the atoms share the space.", "Our own script averages the atoms' charges, and gives any maximum of the density on a bond between two like atoms of a non-metal or metalloid to those atoms.", "Electrons between the atoms, as in an electride, count as an atom's unless the density has a maximum there.", "The values leave out spin–orbit coupling."], "caution": "Some of these results are doubtful; see the notes after them.", "structure": {"cell": {"a": 4.89, "b": 16.621, "c": 5.323}, "sites": [["Ca", "2a", 0, 0, 0], ["Ca", "4i", 0, 0.3317, 0], ["Ca", "4j", 0, 0.1518, 0.5], ["Bi", "2c", 0.5, 0, 0.5]], "relaxed_in": "r²SCAN", "starting_structure": "a calculated one from the Alexandria database"}, "values": {"mean_charges_e": {"Ca": null, "Bi": -2.31}, "mean_basin_volumes_Å3": {"Ca": 28.0, "Bi": 64.2}, "electrons_outside_the_atoms_per_formula_unit": null}, "ground_state": {"method": "r²SCAN", "program": "our DFT code", "energy_above_hull_meV_per_atom": 114, "magnetic_order": "none"}, "notes_on_the_results": {"notes": ["The density has maxima away from the nuclei, whose 0.72 electrons per formula unit belong to no atom.", "Some are so faint that a small change of the density could remove them. Ca has +0.61 e with them and about +0.46 without, so its charge is not settled.", "The basins leave out 6% of the cell, where the density is under 0.001 electrons per bohr³ or belongs to no atom."]}, "run_times": {"this_property": ["Our DFT code, r²SCAN single point with Bader charges (6 atoms, 400 k-points): 20 s on 4 vCPUs (AMD EPYC)."]}}